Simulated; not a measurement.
{"formula": "BaAgSn2S4", "space_group": "Cmcm", "property": "Mössbauer parameters", "of": {"nucleus": "119Sn"}, "method": {"name": "r²SCAN+rVV10", "program": "dft", "known_error": "In our tests its isomer shifts missed 27 measured ones by 0.12 mm/s on average, and its splittings were typically a quarter off, and too large for tin(II)."}, "notes": ["The parameters are for atoms at rest. Velocities are for the γ ray of 23.87 keV. The splitting has the sign of eQVzz, for the excited level's tabulated quadrupole moment Q of −132 mb (Stone, IAEA, INDC(NDS)-0833, 2021).", "The isomer shift is against CaSnO₃ or SnO₂, from the density at the nucleus by a straight line that is fitted to the measured shifts of 27 sites. How well it ranks similar crystals hasn't been tested.", "Spin–orbit coupling is left out, which can move the gradients at and beside Sn. In our tests it moved some heavy elements' by next to nothing, and Bi's in Bi₂Se₃ by over half."], "structure": {"cell": {"a": 4.196, "b": 13.149, "c": 14.154}, "sites": [["Ag", "4c", 0, 0.1515, 0.25], ["Ba", "4c", 0, 0.8805, 0.25], ["Sn", "8f", 0, 0.3716, 0.5547], ["S", "4a", 0, 0, 0], ["S", "4c", 0, 0.554, 0.25], ["S", "8f", 0, 0.2702, 0.1083]], "relaxed_in": "r²SCAN+rVV10", "starting_structure": "a calculated one from the Alexandria database"}, "values": {"sites": {"Sn": {"isomer_shift_mm_per_s": 3.3, "quadrupole_splitting_mm_per_s": 0.41, "Vzz_1e21_V_per_m2": -4.62, "asymmetry": 0.68, "Vzz_axis": "towards a neighbouring S"}}}, "ground_state": {"method": "r²SCAN+rVV10", "program": "dft", "energy_above_hull_meV_per_atom": 117, "magnetic_order": "none"}, "notes_on_the_results": {"notes": ["By Löwdin's projections, Sn's valence shell holds 1.73 s and 1.70 p electrons, of which the p orbital along the axis of Vzz holds 0.59 electrons, and the two across it 0.56 each on average. These counts move charge from anions to cations, so they compare only between sites with like neighbours, and to about 0.03 electron. In our tests an imbalance of under 0.2 electron followed the gradient poorly. In a few test crystals an s electron was worth about +3.6 mm/s of shift, and a p electron −0.4."]}, "run_times": {"this_property": ["r²SCAN+rVV10 single point with electric field gradients, 2 runs (16 atoms): 11 s (240 k-points) and 16 s (450 k-points) on 16 vCPUs (AMD EPYC).", "r²SCAN+rVV10 single point (16 atoms, 240 k-points): 16 s on 16 vCPUs (AMD EPYC).", "Together these used 11 vCPU-minutes."]}}